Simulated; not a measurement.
{"material": "amorphous Ti₀.₉Ta₀.₁O₂.₀₅ on monolayer MoSe₂", "family": "amorphous insulators on monolayer channels", "design": {"channel": "MoSe2", "host": "Ti", "guest": "Ta", "share": 0.1, "nitrogen": 0}, "what": "one periodic stack of amorphous Ti₀.₉Ta₀.₁O₂.₀₅ and monolayer MoSe₂, with two interfaces", "formula": "Mo12Ta4Ti36H8O86Se24", "method": "A stack is periodic, with one perfect trigonal prismatic sheet of 12 formula units between the two faces of a film of the insulator. The film was melted and quenched alone by the learned potential PET-MAD, with every mass set to 25 u, and four hydrogens on each face, which extra anions balance (two H₂O in an oxide). Restraints kept it within 21 Å, the anions apart, and each hydrogen on an anion near its face. That potential, with D3's dispersion, laid the sheet on the film and set the stack's height. Then r²SCAN+rVV10 relaxed its atoms for up to about eight steps at Γ, and r²SCAN at one other k-point lined up the sheet and the film's middle by the potentials at their atoms. The insulator's edges are medians over 6 cells of the glass alone, which PET-MAD quenched and r²SCAN relaxed. They are from PBE0 with 1/ε∞ of exact exchange, in one snapshot of PET-MAD's zero-point and 300 K vibrations. The sheet is cut from the 2H crystal, as r²SCAN+rVV10 relaxes that. Its edges are the free sheet's in HSE06, each moved as spin–orbit coupling moves r²SCAN's. The code is our DFT code, but for the crystal, the spin–orbit shifts and the glass's ε∞, which are VASP's.", "check_against_measurements": {"summary": "This method failed its check, against 20 barriers for holes by photoemission on MoS₂ and WS₂ of one or more layers. A change of insulator was 1.31 eV off (root mean square), where 0.5 was allowed and predicting no change gives 1.28. The values were 1.0 eV off, and the worst, one each of TiO₂ and ZnO, 2.5 eV. Three changes of channel on silica were 0.95 eV off, against 0.57. Six conduction edges by internal photoemission were from 0.4 eV too low to 1.4 eV too high. These figures are from before hydrogen was tethered to the anions in the melt. The channel's gap, which the barrier for electrons subtracts, is unchecked, as are the density, the permittivity and the bonds.", "properties": {}}, "caveats": ["The barriers rest on the dipoles of the film's faces, which the potential and the assumed amount of hydrogen set, and the standard errors leave that out. The potential feels no long-range field, and nothing keeps a film unpolarised. So a stack's barriers are for the film's middle, between faces whose own can differ by 2 eV. An insulator that is grown on a sheet may meet it quite differently, and its screening of the sheet's gap isn't included.", "A stack has a gap if r²SCAN gives it over 0.3 eV at its one k-point. The others are averaged in, and the mean is unsound if they are the majority.", "By our own rule, a cell is partly crystallised if its cations' strongest Bragg peak is over half a perfect crystal's. Glassy ones have 0.15 to 0.4 of it, and some lie between.", "The hybrid's gaps of these glasses can miss those of real films by about 2 eV either way. Silica's is 9.9 eV against a measured 8.9 (Afanas'ev and Stesmans, 2000).", "The quick quench leaves defects in some films, such as molecules of water, or silicon with under four anions."], "this_stack": {"electron_barrier_ev": -0.035, "hole_barrier_ev": 2.89, "r2scan_gap_at_one_k_point_ev": 1.239}, "mean_of_all_stacks": {"electron_barrier_ev": 0.052, "hole_barrier_ev": 2.803, "percent_with_a_gap": 100.0}, "partly_crystallised": false, "strongest_bragg_peak_of_the_cations": 0.204, "closest_pair_across_without_hydrogen": {"atoms": "Se–O", "angstrom": 3.07}, "hydrogens_on_no_anion": 0, "oxygens_with_two_or_more_hydrogens": 1, "quench_ps": 14.7, "structure_from_learned_potential": {"lattice_angstrom": [[11.46, 0.0, 0.0], [-5.73, 9.924, 0.0], [0.0, 0.0, 24.2]], "sites_fractional": [["Mo", 0.1936, 0.6846, 0.078], ["Se", 0.8603, 0.3519, 0.0097], ["Se", 0.8603, 0.3512, 0.1466], ["Mo", 0.3609, 0.0183, 0.0786], ["Se", 0.0268, 0.6843, 0.0095], ["Se", 0.0275, 0.6852, 0.1467], ["Mo", 0.1931, 0.1846, 0.0788], ["Se", 0.86, 0.8509, 0.0094], ["Se", 0.86, 0.8515, 0.1464], ["Mo", 0.36, 0.5178, 0.0784], ["Se", 0.0272, 0.1847, 0.0099], ["Se", 0.0255, 0.1843, 0.1465], ["Mo", 0.5281, 0.8515, 0.0773], ["Se", 0.1935, 0.5178, 0.0097], ["Se", 0.1929, 0.5178, 0.1464], ["Mo", 0.5274, 0.3521, 0.0788], ["Se", 0.1945, 0.0194, 0.0107], ["Se", 0.1921, 0.0164, 0.1463], ["Mo", 0.6936, 0.6849, 0.0784], ["Se", 0.3602, 0.3508, 0.0102], ["Se", 0.3596, 0.3512, 0.1471], ["Mo", 0.8596, 0.0176, 0.0778], ["Se", 0.5268, 0.6835, 0.0096], ["Se", 0.5265, 0.6849, 0.1463], ["Mo", 0.6946, 0.1845, 0.0781], ["Se", 0.3602, 0.8523, 0.0099], ["Se", 0.3623, 0.8511, 0.1453], ["Mo", 0.8606, 0.5182, 0.0785], ["Se", 0.5275, 0.1859, 0.0106], ["Se", 0.5293, 0.1853, 0.1461], ["Mo", 0.0262, 0.8507, 0.0779], ["Se", 0.6942, 0.5184, 0.0107], ["Se", 0.6939, 0.5187, 0.147], ["Mo", 0.0263, 0.3511, 0.0781], ["Se", 0.6941, 0.0187, 0.009], ["Se", 0.6933, 0.0172, 0.1461], ["Ta", 0.2569, 0.9894, 0.4215], ["O", 0.3978, 0.2562, 0.6162], ["O", 0.1571, 0.2284, 0.6166], ["Ti", 0.3185, 0.7384, 0.8066], ["Ti", 0.8868, 0.9567, 0.6947], ["O", 0.9233, 0.8777, 0.7507], ["O", 0.5546, 0.0475, 0.6405], ["O", 0.6101, 0.5101, 0.6031], ["O", 0.458, 0.3841, 0.5074], ["O", 0.5757, 0.4452, 0.7022], ["O", 0.3372, 0.5112, 0.3838], ["O", 0.8722, 0.8695, 0.5458], ["Ti", 0.3226, 0.598, 0.6955], ["O", 0.4422, 0.4331, 0.2872], ["O", 0.9404, 0.2812, 0.6191], ["O", 0.7307, 0.5678, 0.5132], ["O", 0.4599, 0.1108, 0.8837], ["O", 0.7915, 0.2526, 0.3559], ["Ti", 0.6942, 0.2282, 0.4916], ["O", 0.5011, 0.6147, 0.6859], ["O", 0.8717, 0.2522, 0.4635], ["Ta", 0.7363, 0.5815, 0.4311], ["O", 0.1933, 0.577, 0.8383], ["O", 0.1143, 0.4274, 0.7232], ["O", 0.129, 0.8208, 0.3853], ["O", 0.9262, 0.6187, 0.4563], ["Ti", 0.0417, 0.6402, 0.3917], ["O", 0.8274, 0.5327, 0.3651], ["O", 0.0447, 0.7667, 0.5517], ["O", 0.2205, 0.8317, 0.8006], ["Ti", 0.919, 0.8018, 0.6011], ["Ta", 0.511, 0.2588, 0.839], ["Ti", 0.6122, 0.9357, 0.7713], ["O", 0.3598, 0.7653, 0.3633], ["O", 0.5616, 0.4462, 0.3993], ["Ti", 0.7313, 0.4922, 0.6579], ["O", 0.0865, 0.5983, 0.3241], ["O", 0.6097, 0.7468, 0.5663], ["O", 0.1567, 0.6062, 0.4329], ["O", 0.7015, 0.8942, 0.7182], ["O", 0.2131, 0.5034, 0.6358], ["O", 0.6076, 0.6483, 0.4607], ["O", 0.0272, 0.9535, 0.6409], ["O", 0.4483, 0.7746, 0.6474], ["Ti", 0.5073, 0.5271, 0.7542], ["O", 0.4446, 0.3671, 0.7972], ["Ti", 0.8919, 0.575, 0.5318], ["O", 0.4044, 0.0131, 0.3774], ["O", 0.8663, 0.6099, 0.6075], ["Ti", 0.2576, 0.7084, 0.3006], ["O", 0.2717, 0.8967, 0.6338], ["Ti", 0.3282, 0.633, 0.4304], ["O", 0.5021, 0.7915, 0.8114], ["O", 0.2384, 0.1055, 0.705], ["O", 0.9912, 0.1405, 0.7028], ["Ti", 0.4076, 0.9018, 0.6737], ["O", 0.2887, 0.7221, 0.726], ["O", 0.9778, 0.1381, 0.5234], ["O", 0.1139, 0.4298, 0.5322], ["O", 0.7528, 0.1387, 0.5532], ["O", 0.9334, 0.69, 0.8315], ["Ti", 0.6305, 0.799, 0.6381], ["Ti", 0.8029, 0.1324, 0.4016], ["O", 0.2628, 0.7182, 0.5559], ["O", 0.6199, 0.0868, 0.444], ["O", 0.321, 0.364, 0.7051], ["O", 0.667, 0.9633, 0.3673], ["Ti", 0.0786, 0.2988, 0.6604], ["Ti", 0.4167, 0.2146, 0.5405], ["O", 0.9545, 0.3363, 0.814], ["Ti", 0.7081, 0.3508, 0.3651], ["O", 0.5884, 0.7097, 0.3472], ["Ti", 0.2775, 0.2298, 0.7591], ["O", 0.7626, 0.9748, 0.6201], ["Ti", 0.2689, 0.5628, 0.5606], ["O", 0.3312, 0.1248, 0.8056], ["O", 0.2152, 0.2896, 0.45], ["O", 0.5754, 0.2875, 0.3133], ["O", 0.7217, 0.3342, 0.6425], ["O", 0.3694, 0.5798, 0.4964], ["O", 0.3604, 0.8497, 0.8766], ["O", 0.6947, 0.3528, 0.4427], ["O", 0.7682, 0.9566, 0.4642], ["O", 0.6642, 0.6346, 0.7887], ["O", 0.5627, 0.2024, 0.5426], ["O", 0.1692, 0.268, 0.8051], ["Ta", 0.1391, 0.4151, 0.7974], ["O", 0.8081, 0.7568, 0.4029], ["Ti", 0.2259, 0.856, 0.5574], ["O", 0.1036, 0.0152, 0.4398], ["Ti", 0.3887, 0.325, 0.433], ["Ti", 0.8435, 0.6976, 0.7704], ["Ti", 0.2094, 0.1056, 0.6309], ["O", 0.7726, 0.1848, 0.7122], ["O", 0.4989, 0.8013, 0.443], ["O", 0.1394, 0.9286, 0.8892], ["Ti", 0.4352, 0.5727, 0.3193], ["O", 0.399, 0.5051, 0.5855], ["Ti", 0.5505, 0.5739, 0.5351], ["O", 0.8428, 0.5865, 0.7187], ["Ti", 0.448, 0.4274, 0.642], ["Ti", 0.0568, 0.1387, 0.4509], ["O", 0.3244, 0.2013, 0.3712], ["Ti", 0.67, 0.799, 0.4127], ["Ti", 0.2866, 0.9644, 0.8502], ["O", 0.7811, 0.7689, 0.6527], ["O", 0.9629, 0.1387, 0.3891], ["O", 0.5728, 0.3926, 0.8954], ["O", 0.8597, 0.4048, 0.5361], ["Ti", 0.5069, 0.9331, 0.3967], ["O", 0.2723, 0.8477, 0.2607], ["Ti", 0.8072, 0.9876, 0.5378], ["O", 0.7219, 0.0751, 0.8175], ["O", 0.3418, 0.6223, 0.2715], ["O", 0.1818, 0.203, 0.2812], ["O", 0.2845, 0.9083, 0.4818], ["Ti", 0.7267, 0.1774, 0.6359], ["O", 0.3483, 0.5485, 0.7715], ["O", 0.3732, 0.166, 0.4646], ["O", 0.3493, 0.1236, 0.2527], ["Ti", 0.9461, 0.2932, 0.5372], ["O", 0.4849, 0.9691, 0.7443], ["O", 0.2538, 0.0513, 0.562], ["O", 0.6626, 0.2889, 0.7999], ["Ti", 0.7861, 0.233, 0.7829], ["Ti", 0.4069, 0.2628, 0.3043], ["H", 0.1407, 0.1139, 0.2655], ["H", 0.1256, 0.1966, 0.3123], ["H", 0.422, 0.1112, 0.2398], ["H", 0.2739, 0.9315, 0.2684], ["H", 0.0164, 0.6885, 0.8257], ["H", 0.4493, 0.8908, 0.8925], ["H", 0.604, 0.4853, 0.8858], ["H", 0.0526, 0.8551, 0.877]]}, "structure_after_r2scan": {"lattice_angstrom": [[11.46, 0.0, 0.0], [-5.73, 9.924, 0.0], [0.0, 0.0, 24.2]], "sites_fractional": [["Mo", 0.2382, 0.6603, 0.0745], ["Se", 0.9044, 0.3267, 0.0057], ["Se", 0.9056, 0.3274, 0.1433], ["Mo", 0.4053, 0.9936, 0.0753], ["Se", 0.0717, 0.6598, 0.0052], ["Se", 0.0715, 0.6603, 0.1431], ["Mo", 0.2376, 0.16, 0.0747], ["Se", 0.9036, 0.8257, 0.0053], ["Se", 0.905, 0.8271, 0.1427], ["Mo", 0.4042, 0.4937, 0.0749], ["Se", 0.0719, 0.1603, 0.0053], ["Se", 0.0699, 0.1596, 0.1425], ["Mo", 0.5726, 0.8268, 0.0747], ["Se", 0.2384, 0.494, 0.0057], ["Se", 0.237, 0.4931, 0.1433], ["Mo", 0.5713, 0.3273, 0.0752], ["Se", 0.2398, 0.9941, 0.0064], ["Se", 0.2353, 0.9913, 0.1425], ["Mo", 0.7379, 0.6599, 0.0747], ["Se", 0.4042, 0.3267, 0.0067], ["Se", 0.4035, 0.327, 0.1436], ["Mo", 0.9046, 0.9932, 0.0738], ["Se", 0.5712, 0.6595, 0.006], ["Se", 0.5715, 0.66, 0.1437], ["Mo", 0.7387, 0.1605, 0.0749], ["Se", 0.4064, 0.8276, 0.0067], ["Se", 0.4061, 0.8262, 0.1434], ["Mo", 0.9052, 0.4937, 0.0745], ["Se", 0.572, 0.1612, 0.0067], ["Se", 0.5721, 0.1604, 0.1437], ["Mo", 0.0707, 0.8259, 0.0737], ["Se", 0.7381, 0.4933, 0.0064], ["Se", 0.7389, 0.494, 0.1437], ["Mo", 0.0714, 0.327, 0.0742], ["Se", 0.7378, 0.9941, 0.0056], ["Se", 0.7392, 0.9935, 0.1432], ["Ta", 0.2469, 0.9935, 0.4248], ["O", 0.3833, 0.2618, 0.6148], ["O", 0.1418, 0.2268, 0.6169], ["Ti", 0.2965, 0.7575, 0.8074], ["Ti", 0.8724, 0.9605, 0.6968], ["O", 0.9083, 0.8821, 0.7531], ["O", 0.5437, 0.053, 0.641], ["O", 0.5971, 0.5149, 0.6041], ["O", 0.4497, 0.3949, 0.5064], ["O", 0.5575, 0.4494, 0.7027], ["O", 0.3407, 0.5105, 0.3872], ["O", 0.8623, 0.8788, 0.5477], ["Ti", 0.3082, 0.606, 0.6966], ["O", 0.4467, 0.4433, 0.2852], ["O", 0.9307, 0.2855, 0.621], ["O", 0.7235, 0.5812, 0.5156], ["O", 0.4367, 0.1177, 0.885], ["O", 0.783, 0.2625, 0.3596], ["Ti", 0.6813, 0.2334, 0.4941], ["O", 0.486, 0.6208, 0.6859], ["O", 0.8588, 0.2586, 0.4662], ["Ta", 0.7316, 0.5939, 0.4337], ["O", 0.1714, 0.5911, 0.8341], ["O", 0.0979, 0.4357, 0.7229], ["O", 0.1188, 0.8243, 0.3904], ["O", 0.919, 0.6237, 0.4598], ["Ti", 0.0339, 0.6434, 0.3934], ["O", 0.8252, 0.5449, 0.3683], ["O", 0.034, 0.7744, 0.5537], ["O", 0.2107, 0.8587, 0.7977], ["Ti", 0.9063, 0.8081, 0.6031], ["Ta", 0.4926, 0.2658, 0.8401], ["Ti", 0.5952, 0.9395, 0.7732], ["O", 0.3502, 0.7702, 0.3648], ["O", 0.564, 0.4589, 0.4002], ["Ti", 0.7157, 0.4987, 0.6597], ["O", 0.0796, 0.6086, 0.3253], ["O", 0.5971, 0.7526, 0.568], ["O", 0.1509, 0.6077, 0.4337], ["O", 0.6859, 0.8982, 0.72], ["O", 0.2028, 0.51, 0.6365], ["O", 0.5967, 0.6553, 0.4615], ["O", 0.0145, 0.9575, 0.6437], ["O", 0.435, 0.7825, 0.6484], ["Ti", 0.4907, 0.5348, 0.7546], ["O", 0.4272, 0.3723, 0.7952], ["Ti", 0.8818, 0.5816, 0.5347], ["O", 0.3907, 0.0202, 0.3787], ["O", 0.855, 0.6168, 0.6104], ["Ti", 0.2519, 0.7133, 0.3009], ["O", 0.2615, 0.9133, 0.6347], ["Ti", 0.3224, 0.6365, 0.4302], ["O", 0.4772, 0.801, 0.8139], ["O", 0.2328, 0.1154, 0.7054], ["O", 0.9809, 0.145, 0.7046], ["Ti", 0.3947, 0.9108, 0.6749], ["O", 0.2748, 0.7326, 0.7258], ["O", 0.9661, 0.1453, 0.5255], ["O", 0.1027, 0.4371, 0.5332], ["O", 0.7405, 0.1455, 0.5556], ["O", 0.9007, 0.6879, 0.8384], ["Ti", 0.6156, 0.8055, 0.6399], ["Ti", 0.7908, 0.1389, 0.4042], ["O", 0.2502, 0.7252, 0.5592], ["O", 0.6061, 0.0926, 0.4463], ["O", 0.3005, 0.3692, 0.7031], ["O", 0.6541, 0.9701, 0.3699], ["Ti", 0.0704, 0.3022, 0.6621], ["Ti", 0.4025, 0.2232, 0.5384], ["O", 0.9353, 0.3457, 0.8133], ["Ti", 0.7016, 0.363, 0.3682], ["O", 0.5805, 0.7179, 0.3484], ["Ti", 0.2587, 0.2364, 0.76], ["O", 0.7504, 0.9807, 0.6221], ["Ti", 0.2583, 0.5699, 0.5616], ["O", 0.3062, 0.1353, 0.8098], ["O", 0.2034, 0.2976, 0.4522], ["O", 0.5754, 0.3006, 0.315], ["O", 0.7087, 0.3419, 0.6444], ["O", 0.3605, 0.5879, 0.4979], ["O", 0.324, 0.8525, 0.8801], ["O", 0.689, 0.3625, 0.4462], ["O", 0.7535, 0.9627, 0.467], ["O", 0.647, 0.6463, 0.7883], ["O", 0.5481, 0.2099, 0.5437], ["O", 0.1517, 0.2789, 0.8048], ["Ta", 0.1203, 0.4247, 0.7971], ["O", 0.8008, 0.7685, 0.4056], ["Ti", 0.2157, 0.8646, 0.5588], ["O", 0.0958, 0.0233, 0.441], ["Ti", 0.3782, 0.3426, 0.4301], ["Ti", 0.8256, 0.7024, 0.7737], ["Ti", 0.1995, 0.1075, 0.6315], ["O", 0.7589, 0.1888, 0.7132], ["O", 0.4873, 0.8073, 0.4446], ["O", 0.1041, 0.9304, 0.8881], ["Ti", 0.4309, 0.5745, 0.3201], ["O", 0.3858, 0.5094, 0.5856], ["Ti", 0.5395, 0.5815, 0.5358], ["O", 0.8238, 0.5912, 0.7223], ["Ti", 0.4325, 0.431, 0.6426], ["Ti", 0.0467, 0.1453, 0.4534], ["O", 0.3223, 0.2286, 0.3679], ["Ti", 0.6597, 0.8074, 0.4136], ["Ti", 0.2593, 0.9747, 0.8538], ["O", 0.7675, 0.775, 0.6545], ["O", 0.9489, 0.1422, 0.3927], ["O", 0.566, 0.4046, 0.8933], ["O", 0.8468, 0.4099, 0.5397], ["Ti", 0.4931, 0.9394, 0.399], ["O", 0.2775, 0.854, 0.2604], ["Ti", 0.7952, 0.996, 0.5399], ["O", 0.7064, 0.079, 0.8186], ["O", 0.3314, 0.6192, 0.2752], ["O", 0.1924, 0.2036, 0.2722], ["O", 0.2824, 0.9177, 0.4845], ["Ti", 0.715, 0.1853, 0.6375], ["O", 0.3339, 0.5528, 0.7711], ["O", 0.3613, 0.1788, 0.462], ["O", 0.3679, 0.1268, 0.2526], ["Ti", 0.9356, 0.3011, 0.5397], ["O", 0.4746, 0.9799, 0.7443], ["O", 0.2398, 0.0582, 0.5599], ["O", 0.6391, 0.2875, 0.7989], ["Ti", 0.7665, 0.2359, 0.784], ["Ti", 0.406, 0.2702, 0.3007], ["H", 0.1596, 0.1365, 0.2434], ["H", 0.1236, 0.1711, 0.3004], ["H", 0.4495, 0.1356, 0.2363], ["H", 0.2977, 0.9476, 0.2623], ["H", 0.9293, 0.6227, 0.8452], ["H", 0.4083, 0.89, 0.8997], ["H", 0.604, 0.5004, 0.8888], ["H", 0.0241, 0.8479, 0.8753]]}, "definitions": "The barrier for holes is the channel's valence edge less the insulator's, and that for electrons is the insulator's conduction edge less the channel's. By our own rule, the glass's valence edge passes over one filled level for every 20 anions, which in oxides usually puts it 0.2 to 0.7 eV under the highest, and with nitrogen can put it further. Its conduction edge passes over up to as many empty levels that are spread over fewer than ten atoms.", "run_times": ["r²SCAN and HSE06 on the channel in our DFT code, 2 runs (3 to 12 atoms): 10 to 58 s each on 16 vCPUs (AMD EPYC).", "melt, quench and vibrations of the glass with PET-MAD, 6 runs (107 atoms): 2,342 to 2,543 s each on 4 vCPUs (AMD EPYC).", "r²SCAN relaxation of the glass in our DFT code, 6 runs (107 atoms): 296 to 766 s each on 16 vCPUs (AMD EPYC).", "levels of the glass in our DFT code, once with HSE06 and twice with dielectric-dependent PBE0, 6 runs (107 atoms): 340 to 568 s each on 16 vCPUs (AMD EPYC, Intel Xeon).", "melt and quench of the film with PET-MAD, 16 runs (134 atoms): 2,154 to 2,543 s each on 4 vCPUs (AMD EPYC, Intel Xeon).", "relaxation of the sheet on the film with PET-MAD and D3, 16 runs (170 atoms): 380 to 1,174 s each on 4 vCPUs (AMD EPYC, Intel Xeon).", "r²SCAN+rVV10 relaxation of the stack in our DFT code, 16 runs (170 atoms): 89 to 233 s each on 16 vCPUs (AMD EPYC, Intel Xeon)."]}